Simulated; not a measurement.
{"formula": "MgMnF4", "space_group": "Cm", "property": "relaxed structure and formation energy", "method": {"name": "r²SCAN+U (U = 1.7 eV on Mn)", "program": "dft", "known_error": "On oxides and halides with a U in our tests, it missed measured formation enthalpies by 0.03 eV per atom and volumes by 1% on average. Its competing phases and elements may have used any of our builds. Put on one zero, their energies agreed within 0.13 meV per atom in nine of ten, but about one magnetic run in fifty ended in another state."}, "notes": ["DFT took every step of the relaxation. No distortion of lower symmetry was looked for, except any that an order of spins or orbitals brings, so the crystal may be unstable against one.", "The hull is built from a list of measured and predicted phases of these elements, in the same method. Most of those were relaxed by a learned potential and then loosely by DFT, which in a few left the potential's cell as it was.", "The energies of the metals with a U, and of O₂, F₂ and Cl₂, each have a shift that is fitted to measured formation enthalpies.", "In our tests on fluorides of Cr and Co, the method favoured the metal's higher valence by about 0.2 eV per metal atom, which bears on the energy above the hull.", "A label such as Mg1 counts that element's sites, in the structure's order.", "The formation energy is relative to hcp Mg, Mn's fitted energy and F₂'s fitted energy.", "In our tests on five chlorides and bromides, the gap in r²SCAN with a U was up to 1.5 eV too narrow. We have tested no fluoride, whose gap may be several eV too narrow.", "r²SCAN+U can choose the wrong magnetic order, or give one to a crystal that really has none."], "caution": "Some of these results are doubtful; see the notes after them.", "values": {"formation_energy_eV_per_atom": -3.344, "energy_above_hull_meV_per_atom": 58, "band_gap_eV": 4.72, "gap_is_direct": false, "least_direct_gap_eV": 4.81, "density_g_per_cm3": 3.77, "volume_Å3_per_atom": 11.38, "magnetic_order": "antiferromagnetic", "kind_of_order_is_decided_in_this_method": true, "net_moment_μB_per_formula_unit": 0.0, "dimensions_of_bonding": 3, "is_polar": true, "nearest_neighbours_Å": {"Mg–F": 1.98, "Mn–F": 2.05}, "neighbours": {"Mg1 and Mg2": "6 F at 1.98 to 2.11 Å [MgF₆ octahedron, angles 78 to 105°]", "Mn": "8 F (4 at 2.05 to 2.07 and 4 at 2.34 to 2.77 Å)", "F1 and F3": "2 Mg at 1.98 to 2.11 Å (126 to 127° apart) and 2 Mn at 2.48 to 2.57 Å", "F2, F4 and F6": "1 Mg at 2.02 to 2.04 Å and 2 Mn at 2.05 to 2.07 Å", "F5": "2 Mg at 1.98 and 2.08 Å (126° apart) and 2 Mn at 2.34 and 2.77 Å"}, "shortest_distances_of_other_pairs_Å": {"Mg–Mn": 3.36, "Mn–Mn": 3.47, "Mg–Mg": 3.61}, "lowest_mixture_of_other_formulas": [{"formula": "MgF2", "space_group": "P4_2/mnm", "share_of_atoms": 0.5, "formation_energy_eV_per_atom": -3.849, "structure_is_from": "the Materials Project"}, {"formula": "MnF2", "space_group": "P4_2/mnm", "share_of_atoms": 0.5, "formation_energy_eV_per_atom": -2.953, "structure_is_from": "the Materials Project"}], "energy_above_that_mixture_meV_per_atom": 58}, "structure": {"cell": {"a": 7.172, "b": 7.113, "c": 6.311, "beta": 121.94}, "sites": [["Mg", "2a", 0, 0, 0], ["Mg", "2a", 0.4398, 0, 0.8794], ["Mn", "4b", -0.009, 0.2564, 0.442], ["F", "2a", 0.1152, 0, 0.7762], ["F", "2a", 0.327, 0, 0.2611], ["F", "2a", 0.6716, 0, 0.7707], ["F", "2a", 0.9182, 0, 0.2637], ["F", "4b", 0.0427, 0.2806, 0.1071], ["F", "4b", 0.322, 0.2075, 0.621]], "relaxed_in": "r²SCAN+U (U = 1.7 eV on Mn)", "before_relaxation": {"source": "a calculated one from the Materials Project", "space_group": "Cm", "cell": {"a": 7.332, "b": 7.283, "c": 6.303, "beta": 125.07}, "sites": [["Mg", "2a", 0, 0, 0], ["Mg", "2a", 0.4854, 0, 0.9805], ["Mn", "4b", 0.0007, 0.2527, 0.5019], ["F", "2a", 0.1517, 0, 0.7954], ["F", "2a", 0.3381, 0, 0.2837], ["F", "2a", 0.6383, 0, 0.7983], ["F", "2a", 0.9592, 0, 0.2906], ["F", "4b", 0.1271, 0.303, 0.2451], ["F", "4b", 0.3736, 0.2557, 0.7532]]}}, "notes_on_the_results": {"notes": ["The crystal's relaxation moved far from the starting structure.", "Through its 6 F, each Mg shares edges with 4 Mn, and corners with 4 Mg (Mg–F–Mg 126 to 127°) and 4 Mn. Through its 8 F, Mn shares edges with 4 Mg and 4 Mn, and corners with 4 Mg.", "Another structure of this formula, one from Alexandria in space group P2_1/c, lies 51 meV per atom below the crystal. That structure has a formation energy of −3.395 eV per atom and 12.0 Å³ per atom, and is listed with 12 atoms in its primitive cell. On its own mesh of k-points, that structure's gap is 4.4 eV in r²SCAN+U (a full calculation may find another magnetic order, and a gap that differs by about 1 eV).", "Occupations of the d shells' natural orbitals, out of 1 for each spin, with U = 1.7 eV on Mn: Mn, majority 1.00 × 4, 0.99 and minority 0.06 × 2, 0.04, 0.03, 0.02.", "The band gap is indirect, from the zone-boundary point k = (0, 0, 0.5) to Γ. The least direct gap lies at Γ. Here k is in the reciprocal axes of the conventional cell."]}, "run_times": {"relaxation_and_ground_state": ["The learned potential PET-OMat, first guess at the structure, which DFT may not use (12 atoms): 9 s on 4 vCPUs (Intel Xeon).", "r²SCAN+U single point, 14 runs (12 atoms, spin-polarised): from 17 s (100 k-points, light settings) to 36 s (75 k-points, light settings) on 4 vCPUs (Intel Xeon), summing to 5.5 min.", "r²SCAN+U single point, 14 runs (24 atoms, spin-polarised, light settings): from 4 s to 18 s (both of those: 50 k-points) on 16 vCPUs, summing to 2.7 min.", "r²SCAN+U relaxation, 8 runs (12 atoms, spin-polarised): from 4 s (75 k-points, 2 steps) to 49 s (288 k-points, 4 steps) on 16 vCPUs, summing to 3.5 min.", "r²SCAN+U single point with band energies, 2 runs (12 atoms, 288 k-points, spin-polarised): 34 s (bands at 14 k-points) and 45 s (bands at 226 k-points) on 16 vCPUs (Intel Xeon).", "Together these used 2.4 vCPU-hours."]}}